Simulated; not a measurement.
{"formula": "Rh4PdPt5", "space_group": "P4/mmm", "property": "electric field gradients and quadrupole couplings", "method": {"name": "r²SCAN", "program": "our DFT code", "known_error": "In our tests on 74 crystals, none a known magnet or with a U, 83 quadrupole couplings lay typically 10% from the measured ones, but small ones can be far off, and in four salts with nearly degenerate d orbitals Fe's Mössbauer splittings were mostly 1.6 to 3 times too large."}, "notes": ["The gradients are for atoms at rest. Vzz is the tensor's principal value of largest size. A coupling is the size of eQVzz/h, for the isotope's tabulated quadrupole moment Q (Stone, IAEA, INDC(NDS)-0833, 2021). A site's number counts its element's sites in the structure's order. The gradients are calculated with harder PAW data than usual, which can change the gradients at elements other than Pt by about a tenth.", "Spin–orbit coupling is left out, which can move the gradients at and beside Pt. In our tests it moved some heavy elements' by next to nothing, and Bi's in Bi₂Se₃ by over half.", "The gradients are those of the magnetic state, whose order, uneven filling of the orbitals or slight distortion can give a site a gradient or an asymmetry that the structure's symmetry forbids. Where it makes a site's atoms differ, the largest is given. An NQR line leaves out the hyperfine field of that order, which would split it.", "The remaining notes are on the crystal's structure and ground state.", "The magnetic orders were compared without spin–orbit coupling, which is strong on Rh, and can change which is lowest.", "r²SCAN can give a metal moments that are too large, or that the real one lacks, and can choose the wrong order."], "caution": "Some of these results are doubtful; see the notes after them.", "values": {"sites": {"Rh1": {"Vzz_1e21_V_per_m2": -0.99, "asymmetry": 0.0}, "Rh2": {"Vzz_1e21_V_per_m2": -0.58, "asymmetry": 0.0}, "Pd": {"Vzz_1e21_V_per_m2": 0.45, "asymmetry": 0.0, "isotope": "105Pd", "quadrupole_coupling_size_MHz": 7.19, "highest_NQR_line_MHz": 2.16}}}, "structure": {"cell": {"a": 2.742, "c": 19.541}, "sites": [["Rh", "2g", 0, 0, 0.2018], ["Rh", "2g", 0, 0, 0.3999], ["Pd", "1a", 0, 0, 0], ["Pt", "1d", 0.5, 0.5, 0.5], ["Pt", "2h", 0.5, 0.5, 0.1036], ["Pt", "2h", 0.5, 0.5, 0.3009]], "relaxed_in": "r²SCAN", "starting_structure": "a calculated one from the Alexandria database"}, "ground_state": {"method": "r²SCAN", "program": "our DFT code", "energy_above_hull_meV_per_atom": 3, "magnetic_order": "ferrimagnetic", "kind_of_order_is_decided_in_this_method": false}, "notes_on_the_results": {"notes": ["At Pt1, a coarser mesh of k-points changes the gradient by 17%.", "At Pt2, a coarser mesh of k-points changes the gradient by 6%.", "By Löwdin's projections, Pt1's d orbitals hold 8.87 electrons, and dxy + dx²−y² − (dxz + dyz)/2 − dz² is −0.03, with z along the axis of Vzz; Pt2's d orbitals hold 8.91 electrons, and dxy + dx²−y² − (dxz + dyz)/2 − dz² is −0.04, with z along the axis of Vzz; Pt3's d orbitals hold 8.86 electrons, and dxy + dx²−y² − (dxz + dyz)/2 − dz² is +0.01, with z along the axis of Vzz. These counts move charge from anions to cations, so they compare only between sites with like neighbours, and to about 0.03 electron. A positive imbalance makes Vzz more positive, but uneven p orbitals, which aren't counted, often outweigh it.", "The gradient at Pd, Pt1, Pt2 and Pt3 is what is left of large parts that cancel. In our repeats of gradients over 0.3 × 10²¹ V/m² that passed our other checks, our DFT code's and VASP's sizes differed by over a quarter at 3 of 36 sites of Pd and 12 of 55 of Pt.", "At Rh1, Rh2 and Pd, a coarser mesh of k-points may change the gradient by up to a quarter, or by 0.04 × 10²¹ V/m² where it is small.", "The remaining notes are on the crystal's structure and ground state.", "The magnetic order is undecided, since the lowest states are too close to rank with confidence."]}, "run_times": {"this_property": ["Our DFT code, r²SCAN single point with electric field gradients, 2 runs (10 atoms, spin-polarised, 800 eV cutoff): 1.8 min (1,296 k-points) and 3.4 min (2,646 k-points) on 16 vCPUs (AMD EPYC).", "Our DFT code, r²SCAN single point (10 atoms, 676 k-points, spin-polarised): 39 s on 16 vCPUs (AMD EPYC).", "Together these used 93 vCPU-minutes."]}}